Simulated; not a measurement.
{"material": "amorphous Ga₂O₃", "defect": "Mg in place of Ga", "method": "These results are calculated by density functional theory, in the hybrid HSE06 unless a key names another functional. The film is modelled by 6 periodic cells, with no surface, which were chosen from 8 for a low energy and a wide gap. First the learned potential PET-MAD-S 1.6 quenched them from the melt at about 50 K/ps, with springs to keep hot anions from pairing. r²SCAN then aged each by keeping whichever of over 100 local disturbances lowered it, and r²SCAN+rVV10 relaxed it to zero stress. Plain r²SCAN then relaxed its atoms once more. Each site is a random Ga atom of a cell. The film only relaxes about the defect, and isn't melted or annealed with it, so an impurity that was there during growth may be bonded otherwise. Our plane-wave PAW DFT code relaxed each charge at fixed volume and spin, first in r²SCAN (500 eV) from distorted starts and from the neighbouring charges' structures, and then in HSE06 (450 eV) from the best of those, at the k-point (¼, ¼, ¼), with Γ too for the band edges. Spin–orbit coupling and zero-point motion are left out. Charged cells have Kumagai and Oba's correction, and vertical levels that of Gake et al., both in our own code, with the film's dielectric constants from perturbation theory in r²SCAN, at Γ in one to three of its cells.", "known_error": "In our tests, mostly on vacancies, H and main-group guests in oxides and nitrides, a site's thermodynamic level in HSE06 moved by 0.05 eV in VASP at the same structures (root mean square), by 0.2 in a cell four times as large, and by 0.2 with 60% more starts, which moved a mean of six sites by 0.1. Most hardly moved, and a few by 1 eV or more. Those starts moved HSE06's vertical levels by 0.4 eV, and formation energies in both HSE06 and r²SCAN by 0.2, apart from two sites in Si₃N₄. Where we compared them, HSE06's gaps of such cells lay from about 1.5 eV under measured ones (SiO₂ and AlN) to about 1 over (Nb₂O₅), so whether a level near an edge is in a real film's gap isn't settled.", "check_against_measurements": "In HSE06, eleven vertical levels in amorphous oxides were 0.9 eV from measured absorption, photoemission and detrapping energies (root mean square), which misses our bar of 0.6, though an absorption also has the attraction that these leave out. The error in a change was 1.2 eV, against 2.1 for predicting none. HSE06's thermodynamic levels in two silicate glasses failed against redox potentials in melts: under 80% of pairs were in order, and changes were worse than predicting none. A melt compensates each charge and these cells don't, and the errors follow the defect's charge, by about 1 eV for each unit.", "definitions": "A level is the Fermi level at which two relaxed charges are equal in energy, whatever barrier lies between them. A vertical level keeps the atoms of its first charge, and has no attraction between electron and hole. Each method's edges are its own highest filled and lowest empty levels of the same cell with nothing added. They can be tail states, and they and the film's own traps can lie on the miscoordinated atoms that a fast quench leaves. U is the level at which a charge gains an electron less that at which it loses one. It is given only at sites where every carrier is on or beside the defect, and the spin on the Mg changes in both steps with no bond between anions made or broken, so its mean needn't be the difference of the mean levels. A carrier counts as spread if under about half of it lies in a sphere of 15 atoms' volume. So small a cell can't hold a shallow, hydrogen-like state. A state with no unpaired electron is spin-restricted. Each method has its own state of each charge, which is the lowest that it found, except that one with a spread carrier has to be 0.7 eV lower to count, and one with a carrier trapped elsewhere 0.5 eV. Charges that weren't tried can be lower, as the film itself can trap further carriers. A bond is any contact within 0.45 Å of the covalent radii's sum that no third atom bridges at over 80°. Formation energies have the Fermi level at the method's own valence edge, and exchange atoms with hcp Mg and α-Ga. They leave out what the glass itself gained, where undoing the defect shows a gain. If the Mg held all the change, its formal valence would be the charge plus 3.", "charges_tried": ["0", "−1"], "sites": 6, "levels": [{"charges": "0/−1", "above_valence_edge_in_hse06_ev": {"mean": 1.04, "standard_deviation": 0.09, "sites": 6}, "below_conduction_edge_in_hse06_ev": {"mean": 2.71, "standard_deviation": 0.12, "sites": 6}, "above_valence_edge_by_site_in_hse06_ev": [1.04, 1.15, 1.04, 1.12, 0.96, 0.91], "above_valence_edge_where_all_carriers_are_on_or_beside_the_defect_in_hse06_ev": {"mean": 1.02, "standard_deviation": 0.09, "sites": 5}, "above_valence_edge_in_r2scan_ev": {"mean": 0.3, "standard_deviation": 0.06, "sites": 6}, "notes_on_hse06": ["At 5 of the 6 sites the spin changes on the atoms beside the Mg, and hardly on the Mg itself.", "At 1 of the 6 sites a carrier lies mainly on the film's atoms beyond the defect's first neighbours at charge 0, in a trap that the film has anyway or that the defect made."]}], "vertical_levels": [{"from_charge": "0", "to_charge": "−1", "above_valence_edge_in_hse06_ev": {"mean": 2.85, "standard_deviation": 0.24, "sites": 5}, "below_conduction_edge_in_hse06_ev": {"mean": 0.92, "standard_deviation": 0.18, "sites": 5}, "above_valence_edge_by_site_in_hse06_ev": [3.07, 2.7, 3.11, null, 2.81, 2.56], "notes_on_hse06": ["At 1 of the 6 sites there is no value, as a carrier lay away from the defect, the orbital nearest the gap wasn't the defect's, the changed state wasn't found on it, or a calculation failed. The mean leaves such sites out."]}], "states_in_hse06": [{"charge": "0", "sites_by_where_its_carriers_lie": {"on or beside the defect": 5, "some trapped elsewhere in the film": 1}, "sites_where_it_is_the_lowest_of_the_charges_tried_somewhere_in_the_gap": 6, "sites_by_unpaired_electrons": {"1": 6}, "sites_by_element_with_most_spin": {"O": 6}, "the_guests_spin_and_bonds_are_of": "the 5 of these sites with no carrier elsewhere", "spin_on_the_added_Mg_where_the_state_has_unpaired_electrons": {"mean": 0.0, "standard_deviation": 0.0, "sites": 5}, "bonds_of_the_added_Mg": {"O": {"mean_number": 4.6, "mean_length_angstrom": 1.98}}, "formation_energy_in_r2scan_ev": {"mean": 0.42, "standard_deviation": 0.23, "sites": 6}}, {"charge": "−1", "sites_where_it_is_the_lowest_of_the_charges_tried_somewhere_in_the_gap": 6, "sites_by_unpaired_electrons": {"0": 6}, "bonds_of_the_added_Mg": {"O": {"mean_number": 4.5, "mean_length_angstrom": 1.97}}, "formation_energy_in_r2scan_ev": {"mean": 0.72, "standard_deviation": 0.25, "sites": 6}}], "film": {"cells": 6, "atoms_in_a_cell": {"Ga": 42, "O": 63}, "atoms_of_all_its_cells_by_number_of_bonds_in_r2scan": {"Ga": {"4": 111, "5": 120, "6": 21}, "O": {"2": 10, "3": 322, "4": 46}}, "density_in_r2scan_rvv10_g_per_cm3": 5.35, "static_dielectric_constant_in_r2scan": 11.3, "electronic_dielectric_constant_in_r2scan": 3.55, "gap_in_hse06_ev": 3.75, "gap_in_r2scan_ev": 2.55, "cells_found_to_trap_one_hole_stably_with_nothing_added_in_hse06": "6 of 6", "level_of_that_hole_above_valence_edge_in_hse06_ev": {"mean": 0.84, "standard_deviation": 0.19, "sites": 6}, "cells_found_to_trap_one_electron_stably_with_nothing_added_in_hse06": "0 of 6"}, "run_times": ["a batch of r²SCAN relaxations in our DFT code, 47 runs (105 atoms): 14 to 653 s each on 16 vCPUs (AMD EPYC, Intel Xeon).", "a batch of r²SCAN single points in our DFT code, 6 runs (105 atoms): 9 to 13 s each on 16 vCPUs (AMD EPYC).", "a batch of HSE06 relaxations in our DFT code, 24 runs (105 atoms): 66 to 2,223 s each on 16 vCPUs (AMD EPYC).", "a batch of HSE06 single points in our DFT code, 11 runs (105 atoms): 29 to 170 s each on 16 vCPUs (AMD EPYC, Intel Xeon)."]}